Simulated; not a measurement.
{"formula": "Ni2PdSb", "space_group": "Pmmn", "property": "plasma frequency and Fermi velocity", "method": {"name": "r²SCAN", "program": "The DFT code and BoltzTraP2 26.3.1", "known_error": "In our tests on 28 metals, its plasma frequencies missed the measured ones by 13% in the median and were mostly too high, most of all in the magnets Fe and FeSn, at 1.7 and 2.6 times the measured."}, "notes": ["BoltzTraP2 interpolated the bands from 2057 irreducible k-points. The sums over the Fermi surface are at 300 K, without spin–orbit coupling. The plasma frequency is Drude's, unscreened. All electrons are taken to have one mean free path λ, which isn't calculated. Correlations that make electrons heavier are left out."], "structure": {"origin_choice": 2, "cell": {"a": 4.326, "b": 5.682, "c": 4.494}, "sites": [["Ni", "4e", 0.25, 0.001, 0.1875], ["Pd", "2a", 0.25, 0.25, 0.6919], ["Sb", "2b", 0.25, 0.75, 0.7087]], "relaxed_in": "r²SCAN", "starting_structure": "a calculated one from the Alexandria database"}, "values": {"plasma_frequency_eV": 5.36, "rms_fermi_velocity_1e5_m_per_s": 4.9, "resistivity_times_mean_free_path_1e-16_ohm_m2": 8.68, "lowest_plasma_frequency_eV": 4.92, "highest_plasma_frequency_eV": 5.85, "resistivity_times_mean_free_path_along_best_axis_1e-16_ohm_m2": 7.48, "resistivity_times_mean_free_path_along_worst_axis_1e-16_ohm_m2": 9.46}, "ground_state": {"method": "r²SCAN", "program": "dft", "energy_above_hull_meV_per_atom": 76, "magnetic_order": "none"}, "notes_on_the_results": {"notes": ["The plasma frequency is 5.85 eV along a, 5.26 along c and 4.92 along b, with a root mean square of 5.36. On their own k-mesh, these sums have 0.63 states per eV and atom at the Fermi level.", "The resistivity times λ is 7.48 × 10⁻¹⁶ Ω m² along a, 9.39 along c and 9.46 along b, with a harmonic mean of 8.68."]}, "run_times": {"this_property": ["r²SCAN single point with band energies (8 atoms, 420 k-points, bands at 125 k-points): 25 s on 4 vCPUs (AMD EPYC).", "r²SCAN single point with band energies, 7 runs (8 atoms, 420 k-points): from 5 s (bands at 324 k-points) to 16 s (bands at 320 k-points) on 16 vCPUs (AMD EPYC), summing to 91 s.", "BoltzTraP2, band interpolation and Boltzmann transport, 4 runs (8 atoms, 7 bands): from 7 s (125 irreducible k-points) to 22 s (2,057 irreducible k-points) on 4 vCPUs (AMD EPYC), summing to 45 s.", "Together these used 29 vCPU-minutes."]}}